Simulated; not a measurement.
{"material": "amorphous B₃₈Si₃₇Al₂₅ oxynitride with 36% N", "family": "silicate glasses and oxynitrides", "design": {"base": "Al", "second": "Si", "second_percent": 37, "third": "B", "third_percent": 38, "fourth": null, "fourth_percent": 0, "nitrogen": 36}, "nominal_atomic_percent": {"Al": 10.3, "B": 15.65, "N": 21.17, "O": 37.64, "Si": 15.24}, "method": "One cell of this glass, which learned potentials quenched from the melt and DFT then relaxed. One cell's values scatter about the glass's. Springs kept the hot anions from pairing. So fast a quench leaves more disorder than a real glass has, and the composition may really crystallise or unmix. VASP then calculated the cells in r²SCAN+rVV10 at one k-point, without spin. A cell counts as relaxed if no force is over 0.15 eV/Å. A learned potential proposes how the ions follow a strain or a field, and directions in which it slides are pinned. That can leave one cell's modulus a fifth too high. The moduli are Voigt's averages, an upper bound. Neighbours are counted within 1.32 times the cation's usual distance to its three nearest anions, and their means are over the cations. The mean bond length averages each kind of bond's median. The formation energy is from the elements' crystals and molecules, whose runs had their own cutoff and k-meshes, with no correction. The electrons' responses are plain r²SCAN's. The spectrum is of independent electrons on a finer mesh, with the empty bands raised by HSE06's shift. Tauc's line is fitted where α is 30,000 to 200,000 per cm, and no gap is given where it ends well below the cells' lowest transitions. The index is at 633 nm, from ε∞ in a finite field, with that spectrum's dispersion.", "check_against_measurements": {"summary": "Against measurements on dense films and bulk glasses of oxides and oxynitrides, this method's mean error, and its root-mean-square error in a change, were: density 1% low and 5% (45 cases); Young's modulus 18% low and 21% (29 cases); index 1% high and 3% (34 cases); dielectric constant κ 3% low and 37% (76 cases); Tauc gap 13% low and 23% (31 cases, and 1 with no value). Over amorphous materials of all sorts, they were 1% high and 2% for 50 bond lengths, and 1% high and 13% for 53 coordination numbers. No formation energy or thermal conductivity was compared.", "properties": {"density": {"bar": "met", "least_change_taken_as_resolved": "12%"}, "Young's modulus": {"bar": "missed, with an error in a change of 21% (23% among films), against a bar of 11% and 64% for predicting no change", "least_change_taken_as_resolved": "26%"}, "refractive index": {"bar": "missed, with an error in a change of 4.1% among films, against a bar of 3.5% and 19% for predicting no change", "least_change_taken_as_resolved": "7%"}, "dielectric constant κ": {"bar": "missed, with an error in a change of 37% (45% among films), against a bar of 15% and 90% for predicting no change", "least_change_taken_as_resolved": "45%"}, "Tauc gap": {"bar": "missed, with an error in a change of 23%, against a bar of 9% and 39% for predicting no change", "least_change_taken_as_resolved": "26%"}, "mean bond length": {"bar": "missed, with an error in a change of 2.7% among films, against a bar of 2% and 22% for predicting no change", "least_change_taken_as_resolved": "4%"}, "mean coordination number": {"bar": "missed, with an error in a change of 13% (15% among films), against a bar of 10% and 69% for predicting no change", "least_change_taken_as_resolved": "17%"}}}, "caution": "Some of these results are doubtful; see the notes after them.", "atoms_in_the_cell": {"Al": 10, "B": 16, "N": 22, "O": 38, "Si": 16}, "density_g_per_cm3": 2.532, "youngs_modulus_gpa": 106.418, "mean_coordination": 3.69, "mean_bond_length_angstrom": 1.638, "formation_energy_ev_per_atom": -2.093, "static_dielectric_constant": 5.767, "refractive_index": 1.698, "tauc_gap_ev": 5.541, "bulk_modulus_gpa": 83.296, "shear_modulus_gpa": 41.341, "electronic_dielectric_constant": 2.829, "hse06_gap_between_levels_at_gamma_ev": 5.144, "failures": [], "structure_from_the_learned_potential": {"cubic_cell_side_angstrom": 10.59, "positions_angstrom": {"Al": [[10.084, 6.345, 0.214], [9.688, 9.418, 4.301], [1.332, 1.378, 2.101], [3.125, 6.527, 1.621], [9.31, 3.136, 9.449], [5.65, 6.195, 6.813], [5.13, 0.489, 2.581], [5.456, 5.298, 10.23], [5.183, 2.03, 9.055], [1.654, 2.082, 5.212]], "B": [[6.693, 4.124, 8.49], [10.399, 9.309, 6.844], [3.403, 3.404, 9.688], [1.735, 7.311, 9.131], [10.242, 0.666, 8.474], [5.471, 3.456, 6.547], [7.37, 7.952, 7.971], [5.408, 6.705, 3.656], [3.829, 8.317, 8.066], [4.112, 7.719, 5.672], [8.207, 6.029, 6.421], [9.29, 7.519, 2.282], [3.436, 1.413, 3.432], [9.471, 1.393, 3.388], [7.614, 7.802, 10.261], [7.376, 3.707, 5.79]], "N": [[0.747, 6.449, 9.271], [2.403, 8.207, 1.281], [10.503, 7.589, 1.585], [8.667, 8.575, 3.048], [3.385, 2.132, 9.052], [7.464, 7.159, 6.938], [2.797, 8.136, 9.09], [2.304, 4.378, 9.693], [10.345, 2.282, 2.679], [10.425, 3.974, 8.145], [6.944, 7.907, 0.97], [2.36, 2.419, 3.481], [4.616, 7.174, 2.592], [6.009, 1.8, 1.513], [6.983, 8.559, 9.127], [4.703, 3.644, 10.394], [10.302, 4.399, 0.54], [4.213, 7.4, 7.044], [5.989, 3.075, 7.812], [1.53, 2.279, 0.509], [2.248, 4.891, 1.852], [4.736, 9.232, 0.25]], "O": [[6.028, 5.436, 8.569], [9.475, 5.62, 6.275], [9.994, 9.993, 7.956], [9.266, 1.467, 8.913], [4.517, 3.825, 2.654], [0.919, 8.8, 3.873], [6.446, 4.755, 1.15], [2.068, 5.232, 7.104], [7.177, 5.106, 6.073], [7.87, 10.397, 0.967], [4.509, 6.616, 0.213], [6.199, 3.116, 5.425], [0.436, 3.329, 5.521], [8.559, 3.179, 6.079], [8.561, 2.479, 0.652], [6.099, 9.65, 2.768], [0.683, 10.334, 1.855], [4.587, 9.465, 8.209], [1.161, 9.007, 6.583], [4.604, 1.292, 4.065], [0.965, 1.102, 8.513], [9.496, 8.913, 5.928], [8.67, 6.301, 1.959], [8.132, 1.285, 3.004], [2.9, 4.904, 4.527], [2.92, 2.802, 6.212], [8.336, 4.031, 2.734], [5.1, 6.923, 5.005], [7.803, 4.032, 9.197], [3.309, 0.583, 2.296], [9.909, 0.545, 4.344], [4.622, 4.624, 6.468], [8.651, 7.018, 9.988], [6.576, 5.967, 3.536], [6.087, 0.622, 9.4], [1.994, 0.361, 5.102], [3.292, 8.569, 5.016], [2.378, 10.499, 10.27]], "Si": [[9.957, 3.982, 6.501], [1.209, 4.91, 8.475], [3.035, 9.106, 0.001], [1.883, 9.373, 5.171], [5.261, 7.865, 1.162], [2.994, 4.376, 6.079], [2.017, 1.377, 9.708], [7.468, 9.204, 2.039], [5.647, 9.697, 9.432], [7.64, 1.348, 1.448], [2.941, 4.002, 3.149], [1.454, 3.985, 0.576], [1.012, 8.791, 2.078], [9.51, 3.378, 1.75], [5.361, 3.33, 1.375], [7.465, 5.331, 2.371]]}}, "structure_relaxed_by_dft": {"cubic_cell_side_angstrom": 10.584, "positions_angstrom": {"Al": [[10.052, 6.339, 0.218], [9.681, 9.4, 4.29], [1.349, 1.369, 2.098], [3.131, 6.51, 1.633], [9.295, 3.151, 9.461], [5.667, 6.202, 6.802], [5.124, 0.488, 2.605], [5.465, 5.301, 10.216], [5.184, 2.036, 9.055], [1.669, 2.082, 5.237]], "B": [[6.672, 4.113, 8.469], [10.384, 9.301, 6.842], [3.402, 3.395, 9.681], [1.713, 7.308, 9.122], [10.23, 0.661, 8.489], [5.434, 3.453, 6.525], [7.379, 7.981, 7.947], [5.426, 6.712, 3.662], [3.815, 8.333, 8.051], [4.124, 7.725, 5.678], [8.211, 6.038, 6.404], [9.289, 7.51, 2.266], [3.423, 1.407, 3.462], [9.482, 1.395, 3.394], [7.599, 7.802, 10.234], [7.366, 3.714, 5.77]], "N": [[0.728, 6.443, 9.278], [2.409, 8.185, 1.272], [10.51, 7.578, 1.587], [8.66, 8.554, 3.036], [3.386, 2.128, 9.043], [7.488, 7.167, 6.928], [2.777, 8.136, 9.067], [2.308, 4.375, 9.688], [10.352, 2.274, 2.669], [10.404, 3.978, 8.143], [6.939, 7.9, 0.956], [2.357, 2.416, 3.496], [4.629, 7.156, 2.593], [6.001, 1.792, 1.541], [6.956, 8.559, 9.112], [4.718, 3.633, 10.379], [10.289, 4.383, 0.526], [4.228, 7.414, 7.045], [5.956, 3.078, 7.791], [1.555, 2.274, 0.509], [2.234, 4.882, 1.858], [4.732, 9.209, 0.23]], "O": [[6.024, 5.448, 8.554], [9.482, 5.614, 6.231], [9.96, 9.99, 7.95], [9.275, 1.471, 8.96], [4.508, 3.818, 2.648], [0.917, 8.786, 3.876], [6.452, 4.742, 1.157], [2.055, 5.24, 7.102], [7.172, 5.109, 6.079], [7.884, 10.391, 0.979], [4.492, 6.59, 0.226], [6.182, 3.132, 5.405], [0.447, 3.311, 5.535], [8.551, 3.178, 6.061], [8.535, 2.49, 0.665], [6.089, 9.642, 2.76], [0.698, 10.323, 1.87], [4.561, 9.489, 8.201], [1.157, 8.998, 6.586], [4.59, 1.264, 4.102], [0.966, 1.083, 8.502], [9.49, 8.897, 5.918], [8.666, 6.296, 1.893], [8.135, 1.303, 3.016], [2.89, 4.912, 4.521], [2.949, 2.816, 6.21], [8.358, 4.046, 2.755], [5.125, 6.931, 5.011], [7.766, 4.0, 9.202], [3.309, 0.587, 2.308], [9.909, 0.532, 4.344], [4.616, 4.654, 6.456], [8.651, 7.033, 9.949], [6.604, 5.982, 3.536], [6.087, 0.633, 9.418], [1.99, 0.361, 5.108], [3.291, 8.565, 5.012], [2.385, 10.49, 10.274]], "Si": [[9.946, 3.982, 6.496], [1.197, 4.911, 8.48], [3.034, 9.087, 10.57], [1.883, 9.361, 5.171], [5.257, 7.853, 1.157], [2.997, 4.401, 6.078], [2.027, 1.369, 9.692], [7.458, 9.186, 2.031], [5.638, 9.7, 9.414], [7.63, 1.344, 1.462], [2.931, 3.997, 3.149], [1.453, 3.98, 0.575], [1.025, 8.777, 2.075], [9.506, 3.373, 1.755], [5.361, 3.325, 1.37], [7.474, 5.33, 2.366]]}}, "notes_on_the_results": {"known_limit": "Over the 6 cells of amorphous B₃₈Si₃₇Al₂₅ oxynitride with 36% N, 6 of the 94 B atoms have only two neighbours. The learned potential's fast quench often leaves such atoms, so boron's coordination here, and the properties that depend on it, needn't be a real glass's."}, "run_times": ["melt and quench on the learned potential PET-MAD-S 1.6 (with VASP's single points, to correct its pressure), 6 runs (97 to 102 atoms): 5,104 to 5,882 s each on 4 vCPUs (AMD EPYC).", "r²SCAN+rVV10 relaxation in VASP, 6 runs (97 to 102 atoms): 255 to 759 s each on 16 vCPUs (AMD EPYC).", "r²SCAN response to a field in VASP, 4 runs (97 to 102 atoms): 731 to 1,275 s each on 16 vCPUs (AMD EPYC, Intel Xeon).", "r²SCAN+rVV10 force constants in VASP, 4 runs (97 to 102 atoms): 317 to 476 s each on 16 vCPUs (AMD EPYC, Intel Xeon).", "r²SCAN+rVV10 elastic constants in VASP, 6 runs (97 to 102 atoms): 609 to 810 s each on 16 vCPUs (AMD EPYC, Intel Xeon).", "HSE06 levels in VASP, 4 runs (97 to 102 atoms): 97 to 142 s each on 16 vCPUs (AMD EPYC, Intel Xeon).", "r²SCAN optical spectrum in VASP, 4 runs (97 to 102 atoms): 337 to 486 s each on 16 vCPUs (AMD EPYC, Intel Xeon)."]}